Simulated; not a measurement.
{"formula": "Sr2CuF8", "space_group": "P-1", "property": "magnetic ground state among collinear orders", "method": {"name": "r²SCAN", "program": "dft", "known_error": "On insulators without a U in our tests, it told rightly whether a magnet has a net moment or is an antiferromagnet in 124 of 135, missed measured ordered moments by 0.4 μB on average, and gave an order to 9 of 22 that really have none. Its competing phases and elements may have used any of our builds. Put on one zero, their energies agreed within 0.13 meV per atom in nine of ten, but about one magnetic run in fifty ended in another state."}, "notes": ["The moments are spins alone, and a site's is that within a sphere whose radius is about 0.4 of its atom's shortest bond.", "A label such as F3 counts that element's sites, in the structure's order.", "Where the moments lie on non-metals, the gap in r²SCAN can be far narrower than a hybrid functional's."], "caution": "Some of these results are doubtful; see the notes after them.", "structure": {"cell": {"a": 4.546, "b": 4.897, "c": 7.328, "alpha": 71.6, "beta": 76.77, "gamma": 82.43}, "sites": [["Sr", "2i", 0.3426, 0.4345, 0.3074], ["Cu", "1a", 0, 0, 0], ["F", "2i", 0.2304, 0.694, 0.962], ["F", "2i", 0.1874, 0.3838, 0.6692], ["F", "2i", 0.3093, 0.9198, 0.5055], ["F", "2i", 0.7576, -0.0401, 0.8575]], "relaxed_in": "r²SCAN", "starting_structure": "a calculated one from the Alexandria database"}, "values": {"magnetic_order": "ferromagnetic", "kind_of_order_is_decided_in_this_method": false, "net_moment_μB_per_formula_unit": 1.0, "magnetisation_T": 0.078, "site_moments_μB": {"F3": 0.47}, "list_of_orders": [{"order": "parallel spins", "energy_meV_per_magnetic_atom": 0}, {"order": "spins opposed in none of the F3–F3 pairs at 2.83 Å, none at 4.26 Å and half at 7.03 Å", "energy_meV_per_magnetic_atom": 0.0}, {"order": "spins opposed in all of the F3–F3 pairs at 2.83 Å, none at 4.26 Å and all at 7.03 Å", "energy_meV_per_magnetic_atom": 0.0}, {"order": "spins opposed in all of the F3–F3 pairs at 2.83 Å, none at 4.26 Å and half at 7.03 Å", "energy_meV_per_magnetic_atom": 0.1}]}, "ground_state": {"method": "r²SCAN", "program": "dft", "energy_above_hull_meV_per_atom": 87}, "notes_on_the_results": {"notes": ["A second start reached a lower form with another magnetic state, so the kind of order isn't decided.", "By their coarse meshes of k-points, the list's energies can be several meV off.", "The lowest orders that were compared lie within 1 meV per magnetic atom of each other, so in this method the crystal would order only below about 10 K, if at all, unless other pairs of spins couple more strongly.", "The crystal's relaxation moved far from the starting structure.", "Started from a learned potential's guess instead, DFT relaxes the crystal into another form, with space group P-1 and 12.85 Å³ per atom, which is 63 meV per atom lower, and which the energy above the hull doesn't count. That form is antiferromagnetic, with moments of up to 0.59 μB within atomic spheres.", "The magnetic order is undecided, since the lowest states are too close to rank with confidence. One of them has opposed spins and no net moment, and the values are for another.", "This is the lowest state found from 22 collinear starts. The list's distances and energies, per magnetic atom, are from rougher runs with fewer k-points, on the structure relaxed from parallel spins. With the full k-points, and relaxed only where that promised a gain, the best other state lies within 0.1 meV per magnetic atom of it. The gap depends on the order: in r²SCAN and on the same k-points, another state, with opposed spins and no net moment, has a gap that is 0.06 eV wider. The list leaves out further states, from +0.1 up. The atoms that count as magnetic here are 1/4 of the F."]}}